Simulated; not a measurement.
{"formula": "K6SBr2Cl2", "space_group": "C2/m", "property": "orbital make-up of the electronic states", "method": {"name": "r²SCAN+rVV10, with Löwdin's projections of the states", "program": "our DFT code", "known_error": "In our tests on 61 crystals, our DFT code and VASP agreed within 0.05 eV on a centre and 1 point on a share nine times in ten, but another choice of orbitals often changes a share by 10 to 60% of itself, and typically moves a centre by 0.1 eV, or by 0.3 for an early metal's d and 0.7 for a metal's p."}, "notes": ["Our DFT code projects the states on free atoms' orbitals, made orthogonal by Löwdin's method, and our own script averages over energy, so counts and shares are approximate.", "A shell's centre is the mean energy of the middle 80% of its filled states, over all its element's atoms, and its marks are the means around their 10% and 90% points. Its count includes its share of the bonds, so a formally empty shell has one too.", "Energies are from the valence-band top, and states are counted down to −17 eV. A shell may have gaps between its marks, so its centre is a mean and needn't be a level. Weight in a distant band can pull a mark far out, and the centre too.", "The shares of the highest filled and the lowest empty state are means over any states that are degenerate with them. Those within 0.3 eV can differ, since a flatter band nearby can outweigh that state.", "These states are calculated without spin–orbit coupling, which would split Br 4p.", "The remaining notes are on the crystal's structure and ground state.", "The gap in r²SCAN+rVV10 is typically 20 to 30% too narrow, by our tests."], "caution": "Some of these results are doubtful; see the notes after them.", "structure": {"cell": {"a": 7.926, "b": 13.602, "c": 7.936, "beta": 110.09}, "sites": [["K", "4i", 0.2299, 0, 0.7723], ["K", "8j", 0.2244, 0.1704, 0.2151], ["S", "2a", 0, 0, 0], ["Br", "4h", 0, 0.1763, 0.5], ["Cl", "4g", 0, 0.3425, 0]], "relaxed_in": "r²SCAN+rVV10", "starting_structure": "a calculated one from the Alexandria database"}, "values": {"filled_shells": {"K 3p": {"electrons_per_atom": 6.0, "centre_eV": -13.44, "lower_mark_eV": -13.6, "upper_mark_eV": -13.3}, "S 3p": {"electrons_per_atom": 5.5, "centre_eV": -0.09, "lower_mark_eV": -0.2, "upper_mark_eV": 0.0}, "Br 4p": {"electrons_per_atom": 5.8, "centre_eV": -2.63, "lower_mark_eV": -3.0, "upper_mark_eV": -2.4}, "Cl 3p": {"electrons_per_atom": 5.8, "centre_eV": -3.12, "lower_mark_eV": -3.3, "upper_mark_eV": -2.8}}, "shares_within_0.3_eV_of_the_valence_band_top_percent": {"S 3p": 89, "Br 4p": 1, "Cl 3p": 1, "the rest": 9}, "shares_within_0.3_eV_of_the_conduction_band_bottom_percent": {"S 3p": 2, "Br 4p": 1, "Cl 3p": 1, "the rest": 97}, "shares_of_the_highest_filled_state_percent": {"S 3p": 91, "Cl 3p": 1, "Br 4p": 1, "the rest": 7}, "shares_of_the_lowest_empty_state_percent": {"the rest": 100}}, "ground_state": {"method": "r²SCAN+rVV10", "program": "our DFT code", "energy_above_hull_meV_per_atom": 64, "magnetic_order": "none"}, "notes_on_the_results": {"notes": ["The highest energy at which K 3p holds most of the states is −13.23 eV, and the next band begins 3.50 eV above that.", "The rest of the states lies in shells that aren't named, such as most elements' outer s, or in no orbital, as between the atoms. At the conduction-band bottom it is so large that the named shells are a poor description. Most metals' empty p shells aren't projected on, so their neighbours' counts and shares take in part of that weight."]}, "run_times": {"this_property": ["Our DFT code, r²SCAN+rVV10 single point with density of states (11 atoms, 4×4×4 k-mesh, 648-point k-mesh for the density of states): 76 s on 16 vCPUs (Intel Xeon)."]}}